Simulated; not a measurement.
{"formula": "NdMnSi", "space_group": "P4/nmm", "property": "orbital make-up of the electronic states", "method": {"name": "r²SCAN, with Löwdin's projections of the states", "program": "our DFT code", "known_error": "In our tests on 61 crystals, our DFT code and VASP agreed within 0.05 eV on a centre and 1 point on a share nine times in ten, but another choice of orbitals often changes a share by 10 to 60% of itself, and typically moves a centre by 0.1 eV, or by 0.3 for an early metal's d and 0.7 for a metal's p."}, "notes": ["Our DFT code projects the states on free atoms' orbitals, made orthogonal by Löwdin's method, and our own script averages over energy, so counts and shares are approximate.", "A shell's centre is the mean energy of the middle 80% of its filled states, over all its element's atoms, and its marks are the means around their 10% and 90% points. Its count includes its share of the bonds, so a formally empty shell has one too.", "Energies are from the Fermi level, and states are counted down to −12 eV, or −17 for Nd 5d and Si 3p. A shell may have gaps between its marks, so its centre is a mean and needn't be a level. Weight in a distant band can pull a mark far out, and the centre too.", "Densities of states are of both spins, and are converged to about 5%, except beside narrow peaks and in dips. Those at the Fermi level are averaged over about 0.1 eV, so beside a steep edge they take in its tail.", "The rest of the states lies in shells that aren't named, such as most elements' outer s, or in no orbital, as between the atoms. Most metals' empty p shells aren't projected on, so their neighbours' counts and shares take in part of that weight.", "The d shell of Nd is wide enough to take in part of the neighbours' states, so its weight in the filled states and at the Fermi level can be too high.", "The remaining notes are on the crystal's structure and ground state.", "Nd is calculated as trivalent, with its 4f electrons held in the core, so their moment and levels are left out. Its PAW file is pslibrary's, regenerated with an added f projector that was set by agreement with VASP.", "r²SCAN can give a metal moments that are too large, or that the real one lacks, and can choose the wrong order.", "r²SCAN's large moments on Mn made several metals' volumes over 5% too large in our tests."], "structure": {"origin_choice": 2, "cell": {"a": 4.127, "c": 7.396}, "sites": [["Nd", "2c", 0.25, 0.25, 0.3471], ["Mn", "2a", 0.75, 0.25, 0], ["Si", "2c", 0.25, 0.25, 0.7913]], "relaxed_in": "r²SCAN", "starting_structure": "a calculated one from the Materials Project"}, "values": {"filled_shells": {"Nd 5d": {"electrons_per_atom": 2.3, "centre_eV": -1.91, "lower_mark_eV": -5.9, "upper_mark_eV": -0.3}, "Mn 3d": {"electrons_per_atom": 5.5, "centre_eV": -3.28, "lower_mark_eV": -4.3, "upper_mark_eV": -1.3}, "Si 3p": {"electrons_per_atom": 3.3, "centre_eV": -2.52, "lower_mark_eV": -4.4, "upper_mark_eV": -0.9}}, "states_at_the_fermi_level_per_eV_per_atom": 0.18, "mean_states_per_eV_per_atom_in_ranges_from_the_fermi_level": {"−1.5 to 0 eV": 0.6, "−0.3 to 0 eV": 0.5, "0 to 0.3 eV": 0.31, "0 to 1.5 eV": 0.74}, "shares_at_the_fermi_level_percent": {"Nd 5d": 41, "Mn 3d": 38, "Si 3p": 11, "the rest": 10}, "states_at_the_fermi_level_per_eV_per_atom_of_its_element": {"Nd 5d": 0.22, "Mn 3d": 0.21, "Si 3p": 0.06}}, "ground_state": {"method": "r²SCAN", "program": "our DFT code", "energy_above_hull_meV_per_atom": 0, "magnetic_order_without_4f_moments": "antiferromagnetic"}, "notes_on_the_results": {"notes": ["Within 1.5 eV of the Fermi level the density of states, per eV and atom and averaged over about 0.1 eV, is highest (1.25) at +1.00 eV. It stays above half of that from +0.33 to +1.18 eV. Within 1.5 eV of the Fermi level it is lowest (0.17) at +0.05 eV.", "The remaining notes are on the crystal's structure and ground state.", "The search for the ground state also went on from the structure and moments of another calculation of this crystal, which had ended lower than its usual starts, and whose times aren't counted here. That calculation began from its own structure, in space group P4/nmm, which may have been a measured one."]}, "run_times": {"this_property": ["Our DFT code, r²SCAN single point with density of states (6 atoms, 405 k-points, 2,304-point k-mesh for the density of states, spin-polarised): 43 s on 16 vCPUs (Intel Xeon)."]}}